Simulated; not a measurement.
{"formula": "UO3", "space_group": "I4_1/amd", "property": "relaxed structure and formation energy", "method": {"name": "r²SCAN", "program": "dft", "known_error": "On compounds of Pa to Cm in our tests, with or without rVV10, it missed over 50 measured formation enthalpies by 0.07 to 0.08 eV per atom and 147 volumes by 2.2% on average. Its competing phases and elements may have used any of our builds. Put on one zero, their energies agreed within 0.13 meV per atom in nine of ten, but about one magnetic run in fifty ended in another state."}, "notes": ["The values with spin–orbit coupling rest on a further run, with no atom moved. All the others leave it out. With Pa to Cm we haven't tested the coupling's effect on the formation energy against measurement, and it can differ much between functionals and between programs.", "The hull is built from a list of measured and predicted phases of these elements, in the same method. Most of those were relaxed by a learned potential and then loosely by DFT, which in a few left the potential's cell as it was.", "In our tests the cohesive energies of Th to Cm missed by up to 1 eV per atom.", "A label such as U1 counts that element's sites, in the structure's order.", "The formation energy is relative to α-U and O₂ molecules.", "A real form can lie above another if it is made at high pressure or temperature. DFT can also misrank two forms, as r²SCAN puts rutile above anatase, and hcp Co above bcc.", "Uranium has no stable isotope, so this crystal is radioactive.", "Where empty 5f levels set the gap, that in r²SCAN can be far narrower than a hybrid functional's, and we haven't tested it against measurement.", "With spin–orbit coupling a gap in r²SCAN is usually too narrow, so it needn't be nearer the real one than the gap without."], "values": {"formation_energy_eV_per_atom": -3.206, "energy_above_hull_meV_per_atom": 34, "cohesive_energy_eV_per_atom": 6.7, "band_gap_eV": 2.21, "gap_is_direct": false, "least_direct_gap_eV": 2.25, "density_g_per_cm3": 7.9, "volume_Å3_per_atom": 15.03, "magnetic_order": "none", "formation_energy_with_spin_orbit_eV_per_atom": -3.242, "band_gap_with_spin_orbit_eV": 1.84, "least_direct_gap_with_spin_orbit_eV": 1.84, "dimensions_of_bonding": 3, "is_polar": false, "nearest_neighbours_Å": {"U–O": 1.79}, "neighbours": {"U1": "6 O (2 at 1.87 and 4 at 2.22 Å, the nearest two 180° apart) [UO₆ octahedron, uneven bonds, angles 75 to 105°]", "U2": "6 O (2 at 1.79, 2 at 2.32 and 2 at 2.36 Å, the nearest two 175° apart) [2 more O at 3.07 Å]", "O1": "1 U at 1.79 Å", "O2": "2 U at 1.87 and 2.36 Å (154° apart)", "O3": "3 U (2 at 2.22 and 1 at 2.32 Å)"}, "shortest_distances_of_other_pairs_Å": {"U–U": 3.47}, "lowest_mixture_of_other_formulas": [{"formula": "U3O8", "space_group": "Cmcm", "share_of_atoms": 0.917, "formation_energy_eV_per_atom": -3.439}, {"formula": "O2", "space_group": "C2/m", "share_of_atoms": 0.083, "formation_energy_eV_per_atom": -0.028, "structure_is_from": "the Materials Project"}], "energy_above_that_mixture_meV_per_atom": -50}, "measured": ["Measured at an unlisted temperature, in space group Fddd: a = 9.705 Å, b = 9.787 Å and c = 19.932 Å (Loopstra et al., Journal of Solid State Chemistry 20, 9, 1977; COD 1527742). The relaxed volume is 1.6% larger. The relaxed crystal is more symmetric than the measured one: its cell's shape differs by strains of up to 0.6%, and its atoms are displaced by up to 0.07 Å.", "Measured on UO3 (phase not stated): band gap 2.3 eV.", "Measured on UO3 (P21): band gap 2.17 eV (experimental value quoted from Idriss).", "Measured on UO3 (Pm-3m): band gap 2.17 eV (experimental value quoted from Idriss).", "Measured on UO3 (α): density 8.34 g/cm³ (293 K).", "Measured on UO3 (UO3(I), hexagonal, P-3m1): density 8.34 g/cm³ (calculated from X-ray cell, X-ray diffraction).", "Measured on UO3 (phase not stated): density 7.29 g/cm³ (288 to 298 K).", "Measured on UO3 (γ): formation enthalpy -1223.8 kJ/mol (298.15 K).", "Measured on UO3 (phase not stated): formation enthalpy -294 kcal/mol, or -3.187 eV/atom (298 K).", "Measured on UO3 (phase not stated): formation enthalpy -1260 kJ/mol (298 K).", "Measured on UO3 (Pm-3m): volume 17.82 Å³/atom (diffraction).", "Measured on UO3 (Pm-3m): volume 18.06 Å³/atom (diffraction)."], "structure": {"origin_choice": 2, "cell": {"a": 6.941, "c": 19.967}, "sites": [["U", "8c", 0, 0, 0], ["U", "8e", 0, 0.25, 0.1874], ["O", "16h", 0, 0.0071, 0.4338], ["O", "16h", 0, 0.0485, 0.0923], ["O", "16h", 0, 0.0554, 0.7652]], "relaxed_in": "r²SCAN", "before_relaxation": {"source": "a measured one from the Crystallography Open Database", "space_group": "Fddd", "origin_choice": 2, "cell": {"a": 9.705, "b": 9.787, "c": 19.932}, "sites": [["U", "16c", 0, 0, 0], ["U", "16g", 0.125, 0.125, 0.4385], ["O", "32h", 0.0096, 0.0001, 0.5663], ["O", "32h", 0.0205, 0.0284, 0.2348], ["O", "32h", 0.0258, 0.0261, 0.9081]]}}, "notes_on_the_results": {"notes": ["DFT reaches this structure both by itself and after a learned potential has taken the relaxation's first steps. No distortion of lower symmetry was looked for, except any that an order of spins or orbitals brings, so the crystal may be unstable against one.", "The crystal's relaxation began in space group Fddd with 32 atoms in the primitive cell, and ended within 0.03 Å of the higher symmetry of space group I4_1/amd.", "Through its 6 O, U1 shares edges with 2 U, and corners with 6 U (U–O–U 128 to 154°). Through its 6 O, U2 shares corners with 6 U (U–O–U 128 to 154°).", "The strongest bonds, judged by their lengths, form a three-dimensional network, which would be layers without the U–O bonds of 2.36 Å or more.", "The crystal lies 34 meV per atom above another structure of this formula, one from our own calculations in space group I4/mmm. That structure has a formation energy of −3.240 eV per atom and 18.2 Å³ per atom, and is listed with 8 atoms in its primitive cell. On its own mesh of k-points, that structure's gap is 2.1 eV in r²SCAN.", "The relaxed crystal is itself among the listed phases, one from the Materials Project, and the Materials Project or the COD lists a sample in its space group.", "No moments survive from a start with parallel spins.", "The band gap is indirect, from the zone-boundary point k = (0.5, 0, 0.5) to Γ. The least direct gap lies at the zone-boundary point k = (0.5, 0, 0.5). Here k is in the reciprocal axes of the conventional cell."]}, "run_times": {"relaxation_and_ground_state": ["The learned potential PET-OMat, first guess at the structure, which DFT may not use (32 atoms): 11 s on 4 vCPUs (AMD EPYC).", "r²SCAN single point, 2 runs (32 atoms, 32 k-points, spin-polarised): 19 s each on 16 vCPUs (Intel Xeon).", "r²SCAN single point (32 atoms, 12 k-points): 18 s on 4 vCPUs (Intel Xeon).", "r²SCAN relaxation, 3 runs (32 atoms): from 57 s (12 k-points, 7 steps) to 2.8 min (32 k-points, 12 steps) on 16 vCPUs (Intel Xeon), summing to 5.5 min.", "r²SCAN single point with band energies, 2 runs (32 atoms, 32 k-points): 18 s (bands at 55 k-points) and 29 s (bands at 28 k-points) on 16 vCPUs (Intel Xeon).", "r²SCAN+SOC single point with band energies, 2 runs (32 atoms, 12 k-points): 27 s (bands at 10 k-points) and 35 s (with a search for the band edges over many further k-points) on 16 vCPUs (Intel Xeon).", "Together these used 2.1 vCPU-hours."]}}